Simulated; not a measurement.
{"formula": "TaPt3", "space_group": "P2_1/m", "property": "relaxed structure and ground state", "method": {"name": "PBE", "program": "dft", "in_general": "The crystal is relaxed with density functional theory in a plane-wave PAW code, using PBE, a GGA functional, with spin. DFT starts from a learned potential's guess (PET-MAD or PET-OMat) where that lies near the starting structure, and from the starting structure too where the guess goes far. A few collinear magnetic orders are tried wherever a moment survives, and the relaxation keeps the starting symmetry unless such an order lowers it. All this is at 0 K, for perfectly ordered crystals, without zero-point energy, spin–orbit coupling, a Hubbard U or long-range dispersion forces."}, "structure": {"cell": {"a": 4.929, "b": 5.601, "c": 9.387, "beta": 100.63}, "sites": [["Ta", "2e", 0.121, 0.25, 0.3778], ["Ta", "2e", 0.2876, 0.25, 0.8728], ["Pt", "2e", 0.7077, 0.25, 0.1283], ["Pt", "2e", 0.8924, 0.25, 0.6245], ["Pt", "4f", 0.2087, 0.0012, 0.1228], ["Pt", "4f", 0.3801, -0.0013, 0.6258]], "relaxed_in": "PBE", "starting_structure": "a measured one from the Crystallography Open Database", "before_relaxation": {"space_group": "P2_1/m", "cell": {"a": 4.869, "b": 5.537, "c": 9.267, "beta": 100.59}, "sites": [["Ta", "2e", 0.125, 0.25, 0.375], ["Ta", "2e", 0.2917, 0.25, 0.875], ["Pt", "2e", 0.7083, 0.25, 0.125], ["Pt", "2e", 0.875, 0.25, 0.625], ["Pt", "4f", 0.2083, 0, 0.125], ["Pt", "4f", 0.375, 0, 0.625]]}}, "values": {"volume_Å3_per_atom": 15.92, "density_g_per_cm3": 19.98, "formation_energy_eV_per_atom": -0.721, "band_gap_eV": 0.0, "magnetic_order": "none"}, "measured": ["Measured at an unlisted temperature: a = 4.869 Å, b = 5.537 Å, c = 9.267 Å and β = 100.59° (Transactions of the Metallurgical Society of AIME 233, 855, 1965; COD 1523695). The relaxed volume is 3.7% larger. In the measured cell, the relaxed fractional coordinates put every atom within 0.09 Å of its measured place."], "notes_on_the_results": {"notes": ["Relaxed TaPt₃: space group P2_1/m, 16 atoms in the primitive cell, 15.92 Å³ per atom, 19.98 g/cm³", "Neighbours: Ta1 has 12 Pt at 2.76 to 2.87 Å [anticuboctahedron]. Ta2 has 12 Pt at 2.75 to 2.86 Å [cuboctahedron]. Pt1 has 8 Pt (2 at 2.80, 2 at 2.82 and 4 at 2.84 Å) and 4 Ta (2 at 2.80, 1 at 2.81 and 1 at 2.86 Å) [cuboctahedron]. Pt2 has 4 Ta (1 at 2.75, 1 at 2.76 and 2 at 2.80 Å) and 8 Pt at 2.78 to 2.89 Å [anticuboctahedron]. Pt3 has 8 Pt at 2.79 to 2.88 Å and 4 Ta at 2.82 to 2.87 Å [cuboctahedron]. Pt4 has 8 Pt at 2.78 to 2.89 Å and 4 Ta (2 at 2.82 and 2 at 2.83 Å) [anticuboctahedron]. The shortest Ta–Ta distance is 3.94 Å.", "Formation energy: −0.721 eV per atom, from bcc Ta (space group Im-3m) and fcc Pt (space group Fm-3m).", "Magnetism: no moments. No lower state came from starting with parallel or opposed spins.", "Band gap (PBE): none, so it is a metal. The density of states at the Fermi level, averaged over about 0.1 eV, is 0.37 per eV per atom."]}, "run_times": {"this_calculation": ["The learned potential PET-MAD, first guess at the structure, which DFT may not use (16 atoms): 11 s on 4 vCPUs (AMD EPYC).", "PBE single point, 2 runs (16 atoms): 16 s (120 k-points, light settings) and 21 s (36 k-points, spin-polarised) on 4 vCPUs (Intel Xeon).", "PBE single point, 9 runs: from 6 s to 25 s (both of those: 16 atoms, 120 k-points, spin-polarised, light settings) on 16 vCPUs, summing to 2.2 min.", "PBE relaxation (16 atoms, 168 k-points, 5 steps): 15 s on 16 vCPUs (AMD EPYC).", "PBE single point with band energies (16 atoms, 192 k-points, bands at 267 k-points): 19 s on 16 vCPUs (AMD EPYC).", "Together these used 48 vCPU-minutes."]}}